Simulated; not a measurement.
{"formula": "Hf2TiNiPd3As4", "space_group": "Pm", "property": "Bader charges", "method": {"name": "r²SCAN, with Bader's analysis of the density", "program": "our DFT code", "known_error": "In our tests on over 100 crystals, our DFT code's and VASP's mean charges of an element differed by 0.01 e in the median, and by about 0.3 e at most, in perchlorates, where our DFT code's match a calculation with all the electrons."}, "notes": ["Sites are numbered by element in the order of the structure's list, and are given only where an element's atoms differ by 0.05 e or more.", "A Bader charge is not an oxidation state: in a salt it's usually smaller, and in an alloy it also counts how the atoms share the space.", "Our own script averages the atoms' charges, and gives any maximum of the density on a bond between two like atoms of a non-metal or metalloid to those atoms.", "Electrons between the atoms, as in an electride, count as an atom's unless the density has a maximum there.", "The values leave out spin–orbit coupling."], "caution": "The crystal's structure or ground state is in some doubt; see the notes after the results.", "structure": {"cell": {"a": 6.473, "b": 3.839, "c": 7.487, "beta": 90.03}, "sites": [["Hf", "1a", 0, 0, 0], ["Hf", "1b", 0.0816, 0.5, 0.3819], ["Ti", "1a", 0.5107, 0, 0.8665], ["Ni", "1a", 0.9128, 0, 0.6336], ["Pd", "1a", 0.4056, 0, 0.2554], ["Pd", "1b", 0.1663, 0.5, 0.7492], ["Pd", "1b", 0.7011, 0.5, 0.1199], ["As", "1a", 0.3186, 0, 0.574], ["As", "1a", 0.7966, 0, 0.3321], ["As", "1b", 0.298, 0.5, 0.0591], ["As", "1b", 0.7668, 0.5, 0.78]], "relaxed_in": "r²SCAN", "starting_structure": "a calculated one from the Open Quantum Materials Database"}, "values": {"mean_charges_e": {"Hf": 1.75, "Ti": 1.45, "Ni": -0.12, "Pd": -0.53, "As": -0.81}, "charges_of_unlike_sites_e": {"Pd1": -0.4, "Pd2": -0.61, "Pd3": -0.58, "As1": -0.6, "As2": -0.85, "As3": -1.0, "As4": -0.78}, "mean_basin_volumes_Å3": {"Hf": 13.5, "Ti": 10.7, "Ni": 12.8, "Pd": 17.8, "As": 20.5}}, "ground_state": {"method": "r²SCAN", "program": "our DFT code", "energy_above_hull_meV_per_atom": 19, "magnetic_order": "none"}, "notes_on_the_results": {"notes": ["The remaining notes are on the crystal's structure and ground state.", "The ground state's bands, in r²SCAN, touch or overlap only slightly, and that functional can close a real gap."]}, "run_times": {"this_property": ["Our DFT code, r²SCAN single point with Bader charges (11 atoms, 480 k-points): 47 s on 16 vCPUs (Intel Xeon)."]}}